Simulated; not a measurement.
{"material": "Ba₀.₅Sr₀.₅Hf₀.₇₅Sn₀.₂₅O₃/La₀.₅Bi₀.₅LuO₃ on Ba₀.₅Sr₀.₅Hf₀.₇₅Sn₀.₂₅O₃(001)", "family": "junctions of perovskite oxides", "design": {"substrate": "Ba0.5Sr0.5Hf0.75Sn0.25O3", "face": "001", "first": "Ba0.5Sr0.5Hf0.75Sn0.25O3", "second": "La0.5Bi0.5LuO3"}, "junction": "Ba₀.₅Sr₀.₅Hf₀.₇₅Sn₀.₂₅O₃/La₀.₅Bi₀.₅LuO₃ on Ba₀.₅Sr₀.₅Hf₀.₇₅Sn₀.₂₅O₃(001)", "structure": "perovskite", "substrate": "Ba₀.₅Sr₀.₅Hf₀.₇₅Sn₀.₂₅O₃", "face": "(001)", "method": {"program": "dft", "version": "0.2.0 for most permittivities and relaxations of superlattices", "settings": "PAW at 520 eV. Each layer is relaxed in r²SCAN as a strained bulk crystal. Its band edges are those of a dielectric-dependent hybrid, which is PBE0 with its share of exact exchange set once to the inverse of the layer's electronic permittivity in r²SCAN. r²SCAN adds the shifts from a finer k-mesh and from spin–orbit coupling. The potentials at the atoms of an r²SCAN superlattice line up the two layers, whose middles are held while the interfaces relax, and the barriers are the mean of its two interfaces'."}, "check_against_measurements": {"summary": "The barrier for holes was compared with five measured junctions (Schafranek et al., 2011; Treske et al., 2015; Baniecki et al., 2017; Kim et al., 2019; Hoffmann et al., 2026), which are too few for a verdict. Two of the five are photoemission values that their authors think 0.3 and 0.4 eV too small, and two more junctions were left out since laboratories disagree. Its mean error was 0.58 eV in a value, more than the measured values' mean size of 0.34 eV, and 0.43 eV in a change between two junctions, which beats predicting no change (0.73 eV) only through one of the five. Two barriers calculated as 1.1 eV were measured as 0.16 and 0.30 eV, and one calculated as −0.54 eV as 0.15 eV. HSE06, which hadn't been chosen beforehand, did better on the same five, with 0.37 eV in a value and 0.16 eV in a change. The barrier for electrons did worse than predicting no change, with a mean error of 1.2 eV on six junctions, whose values were derived from valence offsets and gaps, or from tunnelling fits that their authors call underestimates (Kim et al., 2017 and 2019; Cho et al., 2021). Alloys and the gaps are unchecked.", "properties": {"barrier for holes": {"bar": "missed, with too few cases, an error in a change of 0.43 eV, against a bar of 0.35 and 0.73 for predicting no change, and an error in a value of 0.58 eV, against a bar of 0.17", "least_change_taken_as_resolved": "0.75 eV"}}, "failed": {"barrier for electrons": "an error in a change of 0.83 eV, against a bar of 0.13 and 0.27 for predicting no change"}}, "warnings": "An alloy is one small ordered cell, the interfaces are undoped, and the atoms don't vibrate. Whether a layer could be grown, or would relax its strain, separate or take another structure, is untested. Each bulk layer keeps a centre of inversion, so a ferroelectric is calculated unpolarised. The superlattice's free planes can polarise. In five junctions with a titanate, barring their moves in the plane changed the r²SCAN line-up by up to 0.05 eV. Relaxed in the DFT code's r²SCAN, eleven alloys' lattice constants lay from 0.1% below to 0.8% above the interpolated ones, so an alloy's strains can be out by that much. Two B cations in equal amounts are in rock-salt order, whose gap may be far from a random alloy's. The layers share an AO plane at one interface and a BO₂ plane at the other, and the barriers are the mean of the two. Those planes leave no charge even where the cations' valences differ, so any electron gas is left out.", "definitions": "The barrier for electrons is the second layer's conduction edge less the first's, and that for holes is the first's valence edge less the second's. Of the four methods, the last is the result, and the only one that the check against measurements speaks of. The substrate only sets the lattice in the plane. Strain is positive under tension, against a lattice that in an alloy is interpolated linearly between calculated ones.", "barriers_from_the_first_layer_into_the_second_eV": {"r²SCAN": {"electrons": -0.273, "holes": -0.928}, "HSE06": {"electrons": -0.348, "holes": -1.132}, "dielectric-dependent hybrid": {"electrons": -0.46, "holes": -1.321}, "that hybrid with spin–orbit coupling": {"electrons": -1.129, "holes": -1.364}}, "calculated_alignment": "straddling (type I)", "layers": [{"material": "Ba₀.₅Sr₀.₅Hf₀.₇₅Sn₀.₂₅O₃", "is_an_ordered_model_of_an_alloy": true, "strains_along_the_cell_vectors_in_the_plane_percent": [0.0, 0.0], "principal_strains_in_the_plane_percent": [0.0, 0.0], "strain_along_the_growth_percent": 0.08, "mean_bonds_A": {"Hf–O": 2.078, "Sn–O": 2.066}, "mean_B_O_B_angles_degrees": {"in the plane": 168.8, "across the plane": 165.7}, "electronic_permittivity_r2scan": 4.14, "share_of_exact_exchange": 0.241, "orbitals_of_the_edges_r2scan": {"valence": {"O 2p": 0.998}, "conduction": {"O 2p": 0.012, "Hf 5d": 0.983}}, "gap_eV": {"r²SCAN": 4.754, "HSE06": 5.804, "dielectric-dependent hybrid": 6.477, "that hybrid with spin–orbit coupling": 6.441}, "structure_before_relaxing_A": {"symbols": ["O", "O", "O", "O", "O", "O", "O", "O", "O", "O", "O", "O", "Hf", "Hf", "Hf", "Sn", "Ba", "Sr", "Ba", "Sr"], "cell": [[5.828, 0.0, 0.0], [0.0, 5.828, 0.0], [0.0, 0.0, 8.243]], "positions": [[1.3113, 1.6027, -0.206051], [4.2253, 1.3113, 0.206051], [1.6027, 4.5167, -0.206051], [4.5167, 4.2253, 0.206051], [0.291434, 0.0, 2.06075], [2.622566, 2.914, 2.06075], [1.3113, 1.6027, 4.327551], [4.2253, 1.3113, 3.915449], [1.6027, 4.5167, 4.327551], [4.5167, 4.2253, 3.915449], [-0.291434, 0.0, 6.18225], [3.205434, 2.914, 6.18225], [0.0, 0.0, 0.0], [2.914, 2.914, 0.0], [0.0, 0.0, 4.1215], [2.914, 2.914, 4.1215], [2.914, 0.0, 2.06075], [0.0, 2.914, 2.06075], [2.914, 0.0, 6.18225], [0.0, 2.914, 6.18225]]}, "structure_after_relaxing_A": {"symbols": ["O", "O", "O", "O", "O", "O", "O", "O", "O", "O", "O", "O", "Hf", "Hf", "Hf", "Sn", "Ba", "Sr", "Ba", "Sr"], "cell": [[5.828, 0.0, 0.0], [0.0, 5.828, 0.0], [0.00832, -0.010713, 8.249581]], "positions": [[1.304769, 1.608116, 8.001965], [4.238657, 1.325173, 0.03082], [1.597664, 4.492115, 8.218761], [4.531552, 4.209172, 0.247617], [0.165276, 0.188458, 2.064093], [2.680524, 2.786033, 2.06949], [1.418209, 1.50324, 4.370302], [4.370846, 1.456185, 4.092019], [1.465475, 4.361102, 4.157562], [4.418112, 4.314047, 3.879279], [5.671044, -0.19917, 6.185488], [3.155796, 3.031254, 6.180091], [-0.0, -0.0, 0.0], [2.914, 2.914, 0.0], [0.00416, -0.005356, 4.124791], [2.91816, 2.908644, 4.124791], [2.932184, -0.027147, 2.073371], [0.024834, 2.868583, 2.087887], [2.904137, 0.016435, 6.17621], [-0.016513, 2.948704, 6.161694]]}}, {"material": "La₀.₅Bi₀.₅LuO₃", "is_an_ordered_model_of_an_alloy": true, "strains_along_the_cell_vectors_in_the_plane_percent": [-1.2, -1.2], "principal_strains_in_the_plane_percent": [-1.2, -1.2], "strain_along_the_growth_percent": 1.25, "mean_bonds_A": {"Lu–O": 2.211}, "mean_B_O_B_angles_degrees": {"in the plane": 139.7, "across the plane": 140.7}, "electronic_permittivity_r2scan": 4.93, "share_of_exact_exchange": 0.203, "orbitals_of_the_edges_r2scan": {"valence": {"O 2p": 0.77, "Lu 4f": 0.073, "La 4f": 0.007, "Bi 6s": 0.134, "Bi 6p": 0.005}, "conduction": {"O 2s": 0.067, "O 2p": 0.179, "Lu 5d": 0.175, "La 5d": 0.016, "La 4f": 0.026, "Bi 6s": 0.011, "Bi 6p": 0.514}}, "gap_eV": {"r²SCAN": 3.553, "HSE06": 4.324, "dielectric-dependent hybrid": 4.696, "that hybrid with spin–orbit coupling": 3.948}, "structure_before_relaxing_A": {"symbols": ["O", "O", "O", "O", "O", "O", "O", "O", "O", "O", "O", "O", "Lu", "Lu", "Lu", "Lu", "La", "Bi", "La", "Bi"], "cell": [[5.828, 0.0, 0.0], [0.0, 5.828, 0.0], [0.0, 0.0, 8.403836]], "positions": [[1.3113, 1.6027, -0.210082], [4.2253, 1.3113, 0.210082], [1.6027, 4.5167, -0.210082], [4.5167, 4.2253, 0.210082], [0.291419, 0.0, 2.100959], [2.622581, 2.914, 2.100959], [1.3113, 1.6027, 4.412], [4.2253, 1.3113, 3.991836], [1.6027, 4.5167, 4.412], [4.5167, 4.2253, 3.991836], [-0.291419, 0.0, 6.302877], [3.205419, 2.914, 6.302877], [0.0, 0.0, 0.0], [2.914, 2.914, 0.0], [0.0, 0.0, 4.201918], [2.914, 2.914, 4.201918], [2.914, 0.0, 2.100959], [0.0, 2.914, 2.100959], [2.914, 0.0, 6.302877], [0.0, 2.914, 6.302877]]}, "structure_after_relaxing_A": {"symbols": ["O", "O", "O", "O", "O", "O", "O", "O", "O", "O", "O", "O", "Lu", "Lu", "Lu", "Lu", "La", "Bi", "La", "Bi"], "cell": [[5.828, 0.0, 0.0], [0.0, 5.828, 0.0], [0.0, 0.0, 8.447163]], "positions": [[1.103714, 1.811211, 7.825384], [3.958043, 1.064015, 0.433831], [1.869957, 4.763985, 8.013332], [4.724286, 4.016789, 0.621779], [0.666136, 0.234276, 2.111791], [2.147389, 3.154634, 2.111791], [1.103714, 1.811211, 4.84536], [3.958043, 1.064015, 3.78975], [1.869957, 4.763985, 4.657413], [4.724286, 4.016789, 3.601803], [5.161864, -0.234276, 6.335372], [3.680611, 2.673366, 6.335372], [0.0, 0.0, -0.0], [2.914, 2.914, -0.0], [0.0, 0.0, 4.223581], [2.914, 2.914, 4.223581], [2.952569, -0.245488, 2.111791], [-0.078198, 2.737642, 2.111791], [2.875431, 0.245488, 6.335372], [0.078198, 3.090358, 6.335372]]}}], "superlattice": {"thicknesses_A": {"Ba₀.₅Sr₀.₅Hf₀.₇₅Sn₀.₂₅O₃": 22.7, "La₀.₅Bi₀.₅LuO₃": 27.5}, "atoms_held": [1, 3, 6, 8, 11, 14, 17, 20, 23, 26, 29, 31, 34, 36, 39, 42, 45, 48, 51, 53, 56, 59, 63, 66, 70, 73, 76, 79, 82, 85, 89, 92, 95, 98, 102, 105, 108, 111, 115, 118], "structure_before_relaxing_A": {"symbols": ["O", "O", "O", "O", "O", "O", "O", "O", "O", "O", "O", "O", "O", "O", "O", "O", "O", "O", "O", "O", "O", "O", "O", "O", "O", "O", "O", "O", "O", "O", "O", "O", "O", "Hf", "Hf", "Hf", "Hf", "Hf", "Hf", "Hf", "Hf", "Sn", "Sn", "Sn", "Ba", "Ba", "Ba", "Sr", "Sr", "Sr", "Ba", "Ba", "Sr", "Sr", "Sr", "O", "O", "O", "O", "O", "O", "O", "O", "O", "O", "O", "O", "O", "O", "O", "O", "O", "O", "O", "O", "O", "O", "O", "O", "O", "O", "O", "O", "O", "O", "O", "O", "O", "O", "O", "O", "O", "O", "O", "Lu", "Lu", "Lu", "Lu", "Lu", "Lu", "Lu", "Lu", "Lu", "Lu", "Lu", "Lu", "Lu", "La", "La", "La", "Bi", "Bi", "Bi", "La", "La", "La", "La", "Bi", "Bi", "Bi"], "cell": [[5.828, 0.0, 0.0], [0.0, 5.828, 0.0], [0.02288, -0.029461, 50.139627]], "positions": [[1.319329, 1.589368, 49.892011], [1.304769, 1.608116, 8.001965], [1.313089, 1.597403, 16.251546], [4.246977, 1.31446, 8.280401], [4.255297, 1.303747, 16.529982], [1.612224, 4.473367, 50.108807], [1.597664, 4.492115, 8.218761], [1.605984, 4.481402, 16.468342], [4.539872, 4.198459, 8.497198], [4.548192, 4.187746, 16.746779], [0.165276, 0.188458, 2.064093], [0.173596, 0.177745, 10.313674], [0.181916, 0.167032, 18.563255], [2.680524, 2.786033, 2.06949], [2.688844, 2.77532, 10.319071], [2.697164, 2.764607, 18.568652], [1.418209, 1.50324, 4.370302], [1.426529, 1.492527, 12.619883], [1.434849, 1.481814, 20.869464], [4.370846, 1.456185, 4.092019], [4.379166, 1.445472, 12.3416], [4.387486, 1.434759, 20.591181], [1.465475, 4.361102, 4.157562], [1.473795, 4.350389, 12.407143], [1.482115, 4.339676, 20.656724], [4.418112, 4.314047, 3.879279], [4.426432, 4.303334, 12.12886], [4.434752, 4.292621, 20.378441], [5.671044, 5.62883, 6.185488], [5.679364, 5.618117, 14.435069], [3.155796, 3.031254, 6.180091], [3.164116, 3.020541, 14.429672], [3.172436, 3.009828, 22.679253], [-0.0, -0.0, -0.0], [0.00832, 5.817287, 8.249581], [0.01664, 5.806574, 16.499162], [2.92232, 2.903287, 8.249581], [2.93064, 2.892574, 16.499162], [0.00416, 5.822644, 4.124791], [0.01248, 5.811931, 12.374372], [0.0208, 5.801218, 20.623953], [2.91816, 2.908644, 4.124791], [2.92648, 2.897931, 12.374372], [2.9348, 2.887218, 20.623953], [2.932184, 5.800853, 2.073371], [2.940504, 5.79014, 10.322952], [2.948824, 5.779427, 18.572533], [0.024834, 2.868583, 2.087887], [0.033154, 2.85787, 10.337468], [0.041474, 2.847157, 18.587049], [2.904137, 0.016435, 6.17621], [2.912457, 0.005722, 14.425791], [5.811487, 2.948704, 6.161694], [5.819807, 2.937991, 14.411275], [5.828127, 2.927278, 22.660856], [1.126594, 1.78175, 24.17636], [1.126594, 1.78175, 32.623523], [1.126594, 1.78175, 41.070686], [3.980923, 1.034554, 25.23197], [3.980923, 1.034554, 33.679133], [3.980923, 1.034554, 42.126296], [3.958043, 1.064015, 0.433831], [1.892837, 4.734524, 24.364308], [1.892837, 4.734524, 32.811471], [1.892837, 4.734524, 41.258634], [4.747166, 3.987328, 25.419918], [4.747166, 3.987328, 33.867081], [4.747166, 3.987328, 42.314244], [4.724286, 4.016789, 0.621779], [0.689016, 0.204815, 26.90993], [0.689016, 0.204815, 35.357093], [0.689016, 0.204815, 43.804256], [2.170269, 3.125173, 26.90993], [2.170269, 3.125173, 35.357093], [2.170269, 3.125173, 43.804256], [1.126594, 1.78175, 29.643499], [1.126594, 1.78175, 38.090662], [1.126594, 1.78175, 46.537825], [3.980923, 1.034554, 28.587889], [3.980923, 1.034554, 37.035052], [3.980923, 1.034554, 45.482215], [1.892837, 4.734524, 29.455552], [1.892837, 4.734524, 37.902715], [1.892837, 4.734524, 46.349878], [4.747166, 3.987328, 28.399942], [4.747166, 3.987328, 36.847105], [4.747166, 3.987328, 45.294268], [5.184744, 5.564263, 22.686348], [5.184744, 5.564263, 31.133511], [5.184744, 5.564263, 39.580674], [5.184744, 5.564263, 48.027837], [3.703491, 2.643905, 31.133511], [3.703491, 2.643905, 39.580674], [3.703491, 2.643905, 48.027837], [0.02288, 5.798539, 24.798139], [0.02288, 5.798539, 33.245302], [0.02288, 5.798539, 41.692465], [2.93688, 2.884539, 24.798139], [2.93688, 2.884539, 33.245302], [2.93688, 2.884539, 41.692465], [2.914, 2.914, 0.0], [0.02288, 5.798539, 29.02172], [0.02288, 5.798539, 37.468883], [0.02288, 5.798539, 45.916046], [2.93688, 2.884539, 29.02172], [2.93688, 2.884539, 37.468883], [2.93688, 2.884539, 45.916046], [2.975449, 5.553051, 26.90993], [2.975449, 5.553051, 35.357093], [2.975449, 5.553051, 43.804256], [5.772682, 2.708181, 26.90993], [5.772682, 2.708181, 35.357093], [5.772682, 2.708181, 43.804256], [2.898311, 0.216027, 22.686348], [2.898311, 0.216027, 31.133511], [2.898311, 0.216027, 39.580674], [2.898311, 0.216027, 48.027837], [0.101078, 3.060897, 31.133511], [0.101078, 3.060897, 39.580674], [0.101078, 3.060897, 48.027837]]}, "structure_after_relaxing_A": {"symbols": ["O", "O", "O", "O", "O", "O", "O", "O", "O", "O", "O", "O", "O", "O", "O", "O", "O", "O", "O", "O", "O", "O", "O", "O", "O", "O", "O", "O", "O", "O", "O", "O", "O", "Hf", "Hf", "Hf", "Hf", "Hf", "Hf", "Hf", "Hf", "Sn", "Sn", "Sn", "Ba", "Ba", "Ba", "Sr", "Sr", "Sr", "Ba", "Ba", "Sr", "Sr", "Sr", "O", "O", "O", "O", "O", "O", "O", "O", "O", "O", "O", "O", "O", "O", "O", "O", "O", "O", "O", "O", "O", "O", "O", "O", "O", "O", "O", "O", "O", "O", "O", "O", "O", "O", "O", "O", "O", "O", "O", "Lu", "Lu", "Lu", "Lu", "Lu", "Lu", "Lu", "Lu", "Lu", "Lu", "Lu", "Lu", "Lu", "La", "La", "La", "Bi", "Bi", "Bi", "La", "La", "La", "La", "Bi", "Bi", "Bi"], "cell": [[5.828, 0.0, 0.0], [0.0, 5.828, 0.0], [0.02288, -0.029461, 50.139627]], "positions": [[1.157649, 1.671343, 49.634196], [1.304769, 1.608116, 8.001965], [1.334567, 1.566184, 16.24759], [4.246977, 1.31446, 8.280401], [4.291208, 1.344075, 16.595922], [1.783014, 4.708117, 49.730025], [1.597664, 4.492115, 8.218761], [1.569669, 4.445487, 16.403088], [4.539872, 4.198459, 8.497198], [4.508084, 4.213222, 16.741286], [0.227039, 0.164528, 2.028911], [0.173596, 0.177745, 10.313674], [0.266885, 0.101768, 18.566355], [2.59731, 2.832171, 2.104219], [2.688844, 2.77532, 10.319071], [2.593889, 2.85113, 18.588344], [1.413942, 1.477747, 4.383891], [1.426529, 1.492527, 12.619883], [1.421913, 1.52878, 20.948751], [4.372909, 1.450734, 4.053288], [4.379166, 1.445472, 12.3416], [4.325089, 1.343484, 20.397901], [1.431301, 4.333028, 4.228399], [1.473795, 4.350389, 12.407143], [1.67064, 4.510736, 20.934248], [4.402381, 4.314986, 3.893397], [4.426432, 4.303334, 12.12886], [4.583961, 4.188595, 20.262854], [5.652203, 5.646223, 6.185594], [5.679364, 5.618117, 14.435069], [3.167834, 3.009601, 6.180947], [3.164116, 3.020541, 14.429672], [3.430368, 2.77836, 22.622444], [-0.046616, -0.019977, -0.058689], [0.00832, 5.817287, 8.249581], [0.018939, 5.789201, 16.507282], [2.92232, 2.903287, 8.249581], [2.91158, 2.892719, 16.501877], [0.001283, 5.804178, 4.122141], [0.01248, 5.811931, 12.374372], [0.006085, 5.816715, 20.645764], [2.904502, 2.898141, 4.129452], [2.92648, 2.897931, 12.374372], [2.988004, 2.917124, 20.631578], [2.919537, 5.7762, 2.089771], [2.940504, 5.79014, 10.322952], [2.9496, 5.756825, 18.576739], [0.03136, 2.818658, 2.207632], [0.033154, 2.85787, 10.337468], [0.00169, 2.791511, 18.510745], [2.90378, 0.011559, 6.177673], [2.912457, 0.005722, 14.425791], [5.809925, 2.942437, 6.175396], [5.819807, 2.937991, 14.411275], [5.912921, 3.07534, 22.617611], [1.242613, 1.673161, 24.198939], [1.126594, 1.78175, 32.623523], [1.133277, 1.781852, 41.065158], [3.971312, 0.994497, 25.0838], [3.980923, 1.034554, 33.679133], [3.995241, 1.049839, 42.143616], [4.07286, 1.054085, 0.084496], [1.864479, 4.707492, 24.308864], [1.892837, 4.734524, 32.811471], [1.895434, 4.73728, 41.256474], [4.779509, 3.960962, 25.342636], [4.747166, 3.987328, 33.867081], [4.746137, 3.99858, 42.316634], [4.842887, 4.011463, 0.282445], [0.696636, 0.171636, 26.906417], [0.689016, 0.204815, 35.357093], [0.705683, 0.20795, 43.80565], [2.17069, 3.156684, 26.893081], [2.170269, 3.125173, 35.357093], [2.161286, 3.131256, 43.799112], [1.132079, 1.781061, 29.63973], [1.126594, 1.78175, 38.090662], [1.162396, 1.76159, 46.60345], [3.967107, 1.034979, 28.553388], [3.980923, 1.034554, 37.035052], [3.993118, 1.032184, 45.522024], [1.874077, 4.723361, 29.4685], [1.892837, 4.734524, 37.902715], [1.922214, 4.755712, 46.336388], [4.734288, 4.00627, 28.34877], [4.747166, 3.987328, 36.847105], [4.745706, 4.006172, 45.287178], [5.303024, 5.625351, 22.626963], [5.17916, 5.565372, 31.12556], [5.184744, 5.564263, 39.580674], [5.283788, 5.551202, 48.049154], [3.706695, 2.646877, 31.121722], [3.703491, 2.643905, 39.580674], [3.680772, 2.691913, 47.986818], [0.067101, 5.826852, 24.798102], [0.02288, 5.798539, 33.245302], [0.031301, 5.805898, 41.694757], [2.898488, 2.882262, 24.761356], [2.93688, 2.884539, 33.245302], [2.934556, 2.888278, 41.693672], [2.984769, 2.948818, -0.017004], [0.020995, 5.809684, 29.008879], [0.02288, 5.798539, 37.468883], [0.05864, 5.807847, 45.905037], [2.938063, 2.892818, 29.007876], [2.93688, 2.884539, 37.468883], [2.917265, 2.889133, 45.910065], [2.989221, 5.56871, 26.860899], [2.975449, 5.553051, 35.357093], [2.996096, 5.556718, 43.820508], [5.781974, 2.752039, 26.865722], [5.772682, 2.708181, 35.357093], [5.759799, 2.725464, 43.805952], [2.899633, 0.230399, 22.751679], [2.892756, 0.217765, 31.127159], [2.898311, 0.216027, 39.580674], [2.910249, 0.239567, 48.012478], [0.110352, 3.06465, 31.129367], [0.101078, 3.060897, 39.580674], [0.066886, 3.051029, 48.148147]]}}, "run_times": ["r²SCAN relaxation of a strained layer in the DFT code, 4 runs (20 atoms): 76 to 228 s each on 16 vCPUs (AMD EPYC, Intel Xeon).", "r²SCAN bands and permittivity of a strained layer in the DFT code, 2 runs (20 atoms): 176 to 225 s each on 16 vCPUs (AMD EPYC, Intel Xeon).", "r²SCAN, HSE06, dielectric-dependent hybrid and spin–orbit levels of a strained layer in the DFT code, 2 runs (20 atoms): 256 to 365 s each on 16 vCPUs (AMD EPYC).", "r²SCAN relaxation of the superlattice (120 atoms): 407 s on 16 vCPUs (AMD EPYC)."]}